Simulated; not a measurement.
{"material": "amorphous As₂₈Ge₂₃Se₃₂S₁₇", "nominal_atomic_percent": {"As": 28.0, "Ge": 23.0, "S": 17.0, "Se": 32.0}, "how_its_cells_were_made": "A learned potential (a NEP) cooled 6 melts of about 100 atoms (starting temperature 1200 K) at 0.7 K/ps, under 0.3 GPa, and another, PET-MAD, annealed them. VASP, in r²SCAN+rVV10 without spin, then relaxed each glass's atoms and volume at 0 K. The melts were cooled under a load, which was chosen to bring six trial glasses near their measured densities. So fast a quench leaves more disorder than a real glass has, and the composition may really crystallise or unmix.", "cell": "Number 2 of 6. One cell's values scatter about the glass's.", "atoms_in_the_cell": {"As": 28, "Ge": 23, "S": 17, "Se": 32}, "structure": {"method": "A learned potential's quench, last relaxed in r²SCAN+rVV10 by our DFT code.", "cubic_cell_side_angstrom": 14.054, "positions_angstrom": {"As": [[10.61, 10.58, 8.82], [10.61, 3.93, 4.35], [13.96, 2.41, 5.25], [7.93, 13.25, 3.45], [11.55, 3.64, 0.39], [3.6, 7.09, 7.17], [3.61, 3.59, 12.51], [10.35, 3.55, 12.22], [8.97, 13.51, 1.22], [9.19, 12.28, 11.68], [13.19, 7.26, 5.4], [12.82, 2.08, 7.43], [13.84, 2.92, 13.79], [8.84, 1.95, 1.03], [7.28, 10.91, 3.96], [4.28, 13.18, 9.12], [10.51, 4.97, 6.73], [8.9, 10.05, 10.52], [9.18, 9.82, 5.11], [13.87, 9.04, 1.41], [0.24, 5.4, 6.5], [12.57, 4.48, 8.03], [7.01, 13.45, 11.75], [3.61, 5.89, 11.29], [2.43, 2.3, 1.68], [12.96, 9.13, 7.03], [3.23, 7.4, 13.14], [2.88, 4.64, 0.58]], "Ge": [[4.03, 10.16, 0.53], [1.19, 13.73, 7.76], [6.83, 13.12, 0.13], [7.74, 3.16, 6.3], [13.68, 0.05, 4.64], [12.5, 13.09, 12.48], [11.89, 0.31, 10.4], [2.31, 2.2, 5.61], [5.81, 9.44, 8.58], [5.1, 12.02, 11.18], [9.0, 11.24, 7.12], [1.31, 6.56, 8.38], [7.66, 9.49, 2.01], [9.94, 6.51, 1.56], [4.76, 2.51, 8.18], [1.45, 11.59, 12.11], [10.12, 12.99, 4.46], [6.42, 2.44, 0.67], [1.23, 8.03, 4.33], [1.93, 11.45, 3.03], [6.51, 6.17, 0.89], [12.08, 9.88, 12.6], [5.83, 5.97, 7.63]], "S": [[4.06, 1.24, 9.92], [1.21, 13.57, 3.13], [1.27, 10.75, 0.99], [7.11, 7.61, 8.5], [1.31, 7.47, 2.17], [4.18, 9.23, 7.04], [3.14, 3.64, 7.13], [1.08, 10.25, 4.72], [6.46, 7.69, 2.58], [9.72, 13.55, 9.93], [10.97, 10.92, 4.33], [0.87, 4.88, 13.51], [9.3, 3.45, 7.87], [11.84, 2.6, 10.83], [8.85, 2.51, 4.47], [8.53, 5.61, 0.09], [9.32, 1.62, 12.89]], "Se": [[11.69, 0.29, 3.35], [5.87, 4.3, 9.3], [9.92, 8.89, 1.57], [1.4, 5.31, 10.34], [3.02, 0.02, 6.25], [9.59, 6.05, 3.85], [0.12, 2.8, 2.12], [13.87, 8.37, 13.17], [6.04, 3.25, 12.54], [6.29, 1.34, 6.79], [0.72, 13.76, 12.84], [4.85, 9.67, 10.74], [12.02, 5.98, 0.6], [0.56, 8.76, 8.74], [6.68, 5.18, 5.59], [6.7, 10.63, 0.08], [3.22, 6.75, 4.85], [3.74, 12.33, 13.11], [0.63, 1.67, 8.9], [10.93, 8.3, 7.99], [4.22, 11.41, 2.74], [5.71, 4.27, 2.1], [2.09, 12.13, 9.3], [3.43, 3.08, 3.75], [9.63, 13.5, 6.71], [6.74, 11.52, 7.9], [12.89, 11.25, 10.85], [13.41, 12.75, 6.6], [10.2, 8.6, 11.91], [5.62, 7.26, 13.03], [5.19, 0.48, 1.26], [11.76, 11.49, 0.23]]}}, "density": {"method": "The volume that VASP's r²SCAN+rVV10 gave after the learned potential's quench.", "known_error": "It was about 4% under the measured density in 32 chalcogenide glasses and films.", "g_per_cm3": 4.09}, "thermal_conductivity": {"method": "Calculated by the harmonic theory of Allen and Feldman, in r²SCAN+rVV10 without spin, by our plane-wave PAW DFT code. That relaxed the cell's atoms again at its volume, to 0.003 eV/Å, and found its force constants by perturbation theory, at 300 eV and Γ. They were interpolated to 4×4×4 wavevectors. The long-ranged forces of the Born charges are left out in this cell, where the filled and empty levels at that k-point, which may be a defect's, lie within 0.5 eV, and the levels there are smeared by 0.05 eV. A mode's diffusivity sums its couplings to the others by the heat flux, and we gave that sum's delta function a Gaussian's standard deviation of 0.47 meV, which is four spacings of the lower half of the modes. The modes have Bose–Einstein statistics, and the structure is frozen at every temperature. Anharmonicity, the long free paths of sound waves, any electrons' heat and a film's interfaces are left out.", "known_error": "It usually reads low, and it failed its check on changes. For about 35 chalcogenide glasses and films at room temperature, it gave a median of about 0.75 of the measured value, and 0.6 to 1.15 for eight in ten. Most bulk selenides read about 0.7, as did Ge₂Sb₂Te₅, the best-measured film, while one laboratory's films and two Te-rich glasses mostly read high. It followed the changes among bulk Ge–Ga–Se glasses, but among like tellurides it did worse than assuming none. Other temperatures are unchecked, and many such glasses soften or crystallise below 600 K.", "at_300_k_w_per_m_k": 0.177, "along_x_y_and_z_at_300_k_w_per_m_k": [0.19, 0.169, 0.173], "by_temperature_w_per_m_k": {"100 K": 0.159, "150 K": 0.169, "200 K": 0.174, "250 K": 0.176, "300 K": 0.177, "400 K": 0.178, "500 K": 0.179, "600 K": 0.179}}, "run_times": ["r²SCAN+rVV10 relaxation, perturbation theory and Allen–Feldman sums in our DFT code (100 atoms): 765 s on 16 vCPUs (AMD EPYC)."]}